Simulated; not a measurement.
{"formula": "(O2)PdF5", "space_group": "P1", "property": "band gap", "method": {"name": "HSE06, without phonons or spin–orbit coupling", "program": "dft", "known_error": "We have no test on such magnets, and in our tests on 44 magnetic insulators of 3d metals HSE06 missed the measured gap by 0.7 eV on average."}, "notes": ["The least direct gap is taken within one spin.", "Coordinates of k are in the reciprocal axes of the conventional cell.", "The remaining notes are on the crystal's structure and ground state.", "r²SCAN+rVV10 can give a metal moments that are too large, or that the real one lacks, and can choose the wrong order."], "caution": "The crystal's structure or ground state is in some doubt; see the notes after the results.", "structure": {"cell": {"a": 3.874, "b": 4.838, "c": 6.399, "alpha": 69.34, "beta": 72.41, "gamma": 66.64}, "sites": [["Pd", "1a", 0, 0, 0], ["O", "1a", 0.2206, 0.5025, 0.4955], ["O", "1a", 0.5139, 0.5071, 0.4951], ["F", "1a", 0.1412, 0.5672, 0.1495], ["F", "1a", 0.1803, 0.9358, 0.7062], ["F", "1a", 0.495, -0.027, 0.0373], ["F", "1a", 0.8214, 0.0658, 0.2938], ["F", "1a", 0.8602, 0.4312, 0.8488]], "relaxed_in": "r²SCAN+rVV10", "starting_structure": "a calculated one from the Alexandria database"}, "values": {"band_gap_eV": 1.56, "gap_type": "indirect", "valence_top_at": "zone-boundary point k = (0.5, 0, 0)", "conduction_bottom_at": "zone-boundary point k = (0, 0.5, 0)", "least_direct_gap_eV": 1.65, "least_direct_gap_at": "zone-boundary point k = (0, 0.5, 0)", "sizes_of_the_largest_moments_within_atomic_spheres_μB": {"O": 0.31}}, "ground_state": {"method": "r²SCAN+rVV10", "program": "dft", "energy_above_hull_meV_per_atom": 0, "band_gap_eV": 0.0, "magnetic_order": "ferromagnetic", "kind_of_order_is_decided_in_this_method": false}, "notes_on_the_results": {"notes": ["Both edges belong to the majority spin.", "The structure was relaxed as a metal's, since r²SCAN+rVV10 leaves it no gap.", "The remaining notes are on the crystal's structure and ground state.", "The magnetic order is undecided, since the lowest states are too close to rank with confidence.", "The crystal's O₂ or O₃ groups have unpaired electrons, which r²SCAN+rVV10 spreads into a band. The superoxides of K, Rb and Cs are really insulators (Kováčik et al., 2012, arXiv:1206.1423), and this crystal may well be one too."]}, "run_times": {"this_property": ["HSE06 single point with band energies, 2 runs (8 atoms, 144 k-points, spin-polarised): 51 s (bands at 4 k-points) and 87 s (bands at 7 k-points) on 16 vCPUs (AMD EPYC)."]}}